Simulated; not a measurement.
{"formula": "BeO", "space_group": "P6_3mc", "property": "core-level binding energy in X-ray photoemission", "of": {"line": "Be 1s"}, "method": {"name": "HSE06 without the valence electrons' spin–orbit coupling, with a core electron taken out of one atom in a supercell of 96 atoms, and the valence electrons relaxed (ΔSCF)", "program": "dft", "known_error": "In our tests without moments, this calculation in HSE06 missed 25 measured lines of B to Ti by 0.45 eV on average, mostly on the low side."}, "notes": ["The hole leaves the supercell charged. The DFT code adds 0.80 eV for its periodic images, with the electrons' permittivity of 2.9 to 3.0 that it gives in r²SCAN.", "Counted from the valence band's top, an energy tells as much of that top as of the atom's charge, and a spectrum that is counted from the Fermi level would lie higher.", "The energies are the calculation's own, with no measured line to set their scale. In the supercell, the DFT code's search for a lower state of the electrons was off. Satellites, vibrations and surfaces are left out.", "The remaining notes are on the crystal's structure and ground state.", "The gap in r²SCAN is typically 20 to 30% too narrow, by our tests."], "values": {"binding_energy_from_the_valence_band_top_eV": 109.54, "counted_from": "the valence band's top"}, "structure": {"cell": {"a": 2.691, "c": 4.37}, "sites": [["Be", "2b", "1/3", "2/3", 0], ["O", "2b", "1/3", "2/3", 0.3777]], "relaxed_in": "r²SCAN", "starting_structure": "a measured one from the Crystallography Open Database"}, "ground_state": {"method": "r²SCAN", "program": "dft", "energy_above_hull_meV_per_atom": 0, "magnetic_order": "none"}, "notes_on_the_results": {"notes": ["The same calculation in plain r²SCAN gives 110.77 eV. Part of that difference is the core's own, and alike in all of the element's crystals."]}, "run_times": {"this_property": ["HSE06 single point (4 atoms, 192 k-points): 6 s on 16 vCPUs (AMD EPYC).", "r²SCAN DFPT permittivity and Born charges with their ground state (4 atoms, 486 k-points, 486-point k-mesh for the density and further k-points of its own for the field's response): 4 s on 4 vCPUs (AMD EPYC).", "pydefect, image-charge correction: 1 s on 4 vCPUs (AMD EPYC).", "HSE06 ΔSCF core-level binding energy from a ground state and a spin-polarised core-hole run (96 atoms, 2×2×2 k-mesh): 7.5 min on 16 vCPUs (AMD EPYC).", "r²SCAN single point (4 atoms, 192 k-points): 3 s on 4 vCPUs (AMD EPYC).", "r²SCAN ΔSCF core-level binding energy from a ground state and a spin-polarised core-hole run (96 atoms, 2×2×2 k-mesh): 29 s on 16 vCPUs (AMD EPYC).", "Together these used 2.2 vCPU-hours."]}}